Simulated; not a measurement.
{"formula": "C22H8F14N2O4", "space_group": "P-1", "property": "orbital make-up of the electronic states", "method": {"name": "r²SCAN+rVV10, with Löwdin's projections of the states", "program": "our DFT code", "known_error": "In our tests on 61 crystals, our DFT code and VASP agreed within 0.05 eV on a centre and 1 point on a share nine times in ten, but another choice of orbitals often changes a share by 10 to 60% of itself, and typically moves a centre by 0.1 eV, or by 0.3 for an early metal's d and 0.7 for a metal's p."}, "notes": ["Our DFT code projects the states on free atoms' orbitals, made orthogonal by Löwdin's method, and our own script averages over energy, so counts and shares are approximate.", "A shell's centre is the mean energy of the middle 80% of its filled states, over all its element's atoms, and its marks are the means around their 10% and 90% points. Its count includes its share of the bonds, so a formally empty shell has one too.", "Energies are from the valence-band top, and states are counted down to −12 eV. A shell may have gaps between its marks, so its centre is a mean and needn't be a level. Weight in a distant band can pull a mark far out, and the centre too.", "The shares of the highest filled and the lowest empty state are means over any states that are degenerate with them. Those within 0.3 eV can differ, since a flatter band nearby can outweigh that state.", "The rest of the states lies in shells that aren't named, such as most elements' outer s, or in no orbital, as between the atoms.", "The remaining notes are on the crystal's structure and ground state.", "In a crystal of molecules, the gap in r²SCAN+rVV10 was typically 35 to 45% narrower than by G₀W₀ in our tests."], "caution": "Some of these results are doubtful; see the notes after them.", "structure": {"cell": {"a": 4.846, "b": 10.01, "c": 11.285, "alpha": 67.96, "beta": 81.28, "gamma": 92.61}, "sites": [["C", "2i", -0.0098, 0.4265, 0.3078], ["C", "2i", 0.0863, 0.6757, 0.1192], ["C", "2i", 0.1105, 0.1876, 0.3212], ["C", "2i", 0.2084, 0.5381, 0.2006], ["C", "2i", 0.2538, 0.2914, 0.475], ["C", "2i", 0.3002, 0.7985, 0.0148], ["C", "2i", 0.2764, 0.0659, 0.374], ["C", "2i", 0.2896, 0.9598, 0.3233], ["C", "2i", 0.4118, 0.1661, 0.5277], ["C", "2i", 0.4215, 0.059, 0.4749], ["C", "2i", 0.4461, 0.8436, 0.3723], ["H", "2i", 0.0913, 0.5292, 0.621], ["H", "2i", 0.1762, 0.603, 0.7356], ["H", "2i", 0.1769, 0.9684, 0.2452], ["H", "2i", 0.4563, 0.7594, 0.334], ["O", "2i", 0.0343, 0.8057, 0.7593], ["O", "2i", 0.2338, 0.3855, 0.5182], ["N", "2i", 0.1265, 0.2977, 0.3694], ["F", "2i", 0.0445, 0.2668, 0.7993], ["F", "2i", 0.1023, 0.3632, 0.9413], ["F", "2i", 0.1613, 0.9077, 0.9525], ["F", "2i", 0.3327, 0.4794, 0.1187], ["F", "2i", 0.4156, 0.5789, 0.2536], ["F", "2i", 0.4428, 0.753, 0.9298], ["F", "2i", 0.4821, 0.848, 0.0711]], "relaxed_in": "r²SCAN+rVV10", "starting_structure": "a measured one from the Crystallography Open Database"}, "values": {"filled_shells": {"C 2p": {"electrons_per_atom": 2.3, "centre_eV": -5.5, "lower_mark_eV": -9.8, "upper_mark_eV": -1.4}, "H 1s": {"electrons_per_atom": 0.7, "centre_eV": -5.33, "lower_mark_eV": -9.5, "upper_mark_eV": -3.0}, "O 2p": {"electrons_per_atom": 4.6, "centre_eV": -2.65, "lower_mark_eV": -5.9, "upper_mark_eV": -0.3}, "N 2p": {"electrons_per_atom": 3.5, "centre_eV": -5.44, "lower_mark_eV": -11.0, "upper_mark_eV": -0.6}, "F 2p": {"electrons_per_atom": 5.2, "centre_eV": -5.5, "lower_mark_eV": -9.2, "upper_mark_eV": -3.4}}, "shares_within_0.3_eV_of_the_valence_band_top_percent": {"O 2p": 53, "C 2p": 41, "N 2p": 4, "the rest": 2}, "shares_within_0.3_eV_of_the_conduction_band_bottom_percent": {"C 2p": 75, "O 2p": 23, "the rest": 2}, "shares_of_the_highest_filled_state_percent": {"C 2p": 79, "O 2p": 20, "the rest": 1}, "shares_of_the_lowest_empty_state_percent": {"C 2p": 74, "O 2p": 24, "the rest": 2}}, "ground_state": {"method": "r²SCAN+rVV10", "program": "our DFT code", "energy_above_hull_meV_per_atom": 204, "magnetic_order": "none"}, "notes_on_the_results": {"notes": ["What a shell has below the lowest energy that is counted, as in the 2s bands of N, O and F, is left out, so its count can be short. That limit may run through a band here, so the marks and centres of N 2p may depend on it.", "The remaining notes are on the crystal's structure and ground state.", "Its volume ends 9% smaller and its cell's a ends 7% shorter than in the measured structure from which it began. The calculation leaves out thermal and zero-point expansion."]}, "run_times": {"this_property": ["Our DFT code, r²SCAN+rVV10 single point with density of states (50 atoms, 54 k-points, 432-point k-mesh for the density of states): 3.8 min on 16 vCPUs (Intel Xeon)."]}}